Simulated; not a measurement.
{"formula": "CeB6", "space_group": "Pm-3m", "property": "the elastic constants, and the bulk, shear and Young's moduli", "method": {"name": "small strains, starting from the crystal as relaxed in r²SCAN+rVV10", "program": "our DFT code", "run_in": "r²SCAN+rVV10", "as_run": ["Our DFT code strained the relaxed crystal, in r²SCAN+rVV10."], "in_general": "The cell is strained slightly along each independent direction, its atoms are relaxed, and the elastic constants are read from the stresses, in the ground state's own method and magnetic order. The moduli are Hill's means for a dense polycrystal at 0 K. They say how a perfect crystal gives at first, and nothing of when it yields or breaks. Our DFT code, VASP or ABINIT gives the forces and stresses, and our own scripts fit the constants to them. Outside our DFT code they also relax the atoms, and they correct VASP's stress for its cutoff."}, "notes": ["Our DFT code strained the relaxed crystal, in r²SCAN+rVV10."], "caution": "Some of these results are doubtful; see the notes after them.", "values": {"bulk_modulus_in_GPa": null, "shear_modulus_in_GPa": null, "Young's_modulus_in_GPa": null}, "structure": {"cell": {"a": 4.12}, "sites": [["Ce", "1a", 0, 0, 0], ["B", "6f", 0.1991, 0.5, 0.5]], "relaxed_in": "r²SCAN+rVV10", "starting_structure": "a measured one from the Crystallography Open Database"}, "notes_on_the_results": {"notes": ["Stiffness: no reliable result. The energy jumps in a strained cell, as it does where the electrons end in another state, so the stresses give no reliable elastic constants.", "A linear fit to the stresses all the same gives, in GPa, C₁₁ = 499, C₁₂ = 13.8, C₄₄ = 91.8 (atoms relaxed under strains of about 2%, averaged over magnetic domains). Hill's mean of those gives a bulk modulus of 176 GPa and a shear modulus of 137 GPa. These numbers may be far off, and don't count as results."]}, "run_times": {"this_calculation": ["Our DFT code, r²SCAN+rVV10 relaxation in a fixed cell for the elastic constants, 5 runs (14 atoms, 2,448 k-points, spin-polarised): from 38 s (3 steps) to 7.8 min (5 steps) on 16 vCPUs, summing to 20 min."]}}